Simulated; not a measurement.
{"material": "amorphous Ge₁₇Te₆₃Se₂₀", "nominal_atomic_percent": {"Ge": 17.0, "Se": 20.0, "Te": 63.0}, "how_its_cells_were_made": "A learned potential (a NEP) cooled 6 melts of about 100 atoms (starting temperature 1200 K) at 0.7 K/ps, under 0.3 GPa, and another, PET-MAD, annealed them. VASP, in r²SCAN+rVV10 without spin, then relaxed each glass's atoms and volume at 0 K. The melts were cooled under a load, which was chosen to bring six trial glasses near their measured densities. So fast a quench leaves more disorder than a real glass has, and the composition may really crystallise or unmix.", "cell": "Number 1 of 6. One cell's values scatter about the glass's.", "atoms_in_the_cell": {"Ge": 17, "Se": 20, "Te": 63}, "structure": {"method": "A learned potential's quench, last relaxed in r²SCAN+rVV10 by our DFT code.", "cubic_cell_side_angstrom": 15.132, "positions_angstrom": {"Ge": [[9.23, 14.27, 6.09], [8.91, 2.02, 12.35], [13.97, 9.2, 5.71], [14.87, 12.05, 13.4], [0.82, 0.59, 12.04], [13.06, 9.07, 9.2], [12.73, 12.05, 1.86], [4.15, 0.83, 2.76], [1.67, 13.72, 1.71], [0.2, 7.9, 14.04], [11.5, 11.55, 6.97], [14.81, 2.14, 8.94], [3.12, 14.22, 14.85], [12.26, 9.4, 12.74], [4.48, 10.91, 14.43], [1.3, 8.76, 8.19], [9.93, 12.9, 4.18]], "Se": [[7.23, 13.15, 6.82], [11.94, 13.83, 3.46], [10.86, 13.72, 7.71], [6.03, 1.35, 4.19], [12.88, 11.51, 11.94], [10.13, 10.73, 5.23], [13.71, 11.53, 6.15], [12.67, 7.67, 11.08], [13.49, 9.2, 14.78], [3.9, 8.74, 13.56], [3.2, 12.47, 13.23], [13.05, 7.65, 7.29], [1.68, 2.02, 10.26], [2.85, 14.23, 3.74], [0.46, 13.51, 11.4], [2.52, 1.04, 13.64], [14.2, 15.07, 8.29], [15.07, 10.32, 9.4], [1.21, 9.06, 5.81], [11.18, 10.49, 9.06]], "Te": [[7.03, 13.79, 12.98], [2.52, 2.86, 2.51], [1.61, 7.6, 1.06], [13.71, 1.72, 12.85], [13.26, 13.91, 15.03], [9.29, 0.74, 14.61], [6.08, 12.56, 4.59], [9.11, 5.04, 0.12], [8.22, 8.66, 9.76], [14.4, 5.64, 13.08], [14.62, 6.34, 2.31], [6.94, 8.02, 1.93], [9.88, 4.43, 12.6], [11.43, 2.14, 3.01], [11.93, 4.71, 3.85], [4.44, 8.67, 4.82], [0.77, 14.85, 6.39], [14.61, 1.64, 4.91], [10.16, 0.87, 10.34], [0.32, 4.03, 15.07], [12.14, 14.79, 11.73], [6.91, 7.04, 14.47], [5.22, 0.35, 7.37], [9.79, 8.69, 13.18], [9.58, 6.11, 3.11], [9.48, 4.69, 8.95], [10.4, 11.84, 0.47], [5.88, 4.3, 13.06], [7.04, 9.45, 5.44], [1.27, 11.14, 1.79], [11.89, 4.22, 7.68], [11.14, 2.83, 0.27], [5.08, 4.81, 9.33], [4.59, 4.3, 5.36], [9.13, 1.74, 5.86], [8.1, 12.56, 2.42], [6.66, 10.95, 9.87], [4.5, 6.6, 6.94], [3.99, 13.81, 9.2], [4.65, 6.54, 2.77], [4.02, 10.93, 1.87], [3.72, 9.49, 8.83], [4.53, 3.96, 0.79], [9.99, 9.11, 0.78], [7.04, 11.25, 14.09], [8.31, 13.09, 10.51], [3.19, 6.63, 10.57], [13.16, 8.53, 3.36], [0.01, 3.65, 6.77], [7.89, 6.99, 6.75], [7.29, 2.78, 2.47], [3.47, 2.7, 7.45], [12.97, 3.48, 10.19], [6.73, 6.63, 11.02], [1.71, 9.18, 12.27], [5.38, 0.02, 0.59], [14.81, 0.26, 1.65], [7.78, 4.88, 4.85], [2.84, 4.58, 13.74], [0.84, 6.37, 9.12], [7.82, 2.47, 8.27], [6.41, 1.96, 11.57], [2.98, 11.92, 7.45]]}}, "density": {"method": "The volume that VASP's r²SCAN+rVV10 gave after the learned potential's quench.", "known_error": "It was about 4% under the measured density in 32 chalcogenide glasses and films.", "g_per_cm3": 5.2}, "thermal_conductivity": {"method": "Calculated by the harmonic theory of Allen and Feldman, in r²SCAN+rVV10 without spin, by our plane-wave PAW DFT code. That relaxed the cell's atoms again at its volume, to 0.003 eV/Å, and found its force constants by perturbation theory, at 300 eV and Γ. They were interpolated to 4×4×4 wavevectors. The long-ranged forces of the Born charges are left out in this cell, where the filled and empty levels at that k-point, which may be a defect's, lie within 0.5 eV, and the levels there are smeared by 0.05 eV. A mode's diffusivity sums its couplings to the others by the heat flux, and we gave that sum's delta function a Gaussian's standard deviation of 0.28 meV, which is four spacings of the lower half of the modes. The modes have Bose–Einstein statistics, and the structure is frozen at every temperature. Anharmonicity, the long free paths of sound waves, any electrons' heat and a film's interfaces are left out.", "known_error": "It usually reads low, and it failed its check on changes. For about 35 chalcogenide glasses and films at room temperature, it gave a median of about 0.75 of the measured value, and 0.6 to 1.15 for eight in ten. Most bulk selenides read about 0.7, as did Ge₂Sb₂Te₅, the best-measured film, while one laboratory's films and two Te-rich glasses mostly read high. It followed the changes among bulk Ge–Ga–Se glasses, but among like tellurides it did worse than assuming none. Other temperatures are unchecked, and many such glasses soften or crystallise below 600 K.", "cautions": ["Some of these results are doubtful; see the notes after them."], "at_300_k_w_per_m_k": 0.12, "along_x_y_and_z_at_300_k_w_per_m_k": [0.113, 0.124, 0.123], "by_temperature_w_per_m_k": {"100 K": 0.114, "150 K": 0.117, "200 K": 0.119, "250 K": 0.12, "300 K": 0.12, "400 K": 0.12, "500 K": 0.121, "600 K": 0.121}, "notes_on_the_results": {"cautions": ["In this cell, some interpolated modes away from Γ are imaginary, and are left out."]}}, "run_times": ["r²SCAN+rVV10 relaxation, perturbation theory and Allen–Feldman sums in our DFT code (100 atoms): 3,180 s on 16 vCPUs (AMD EPYC)."]}